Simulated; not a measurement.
{"formula": "PdCl5", "space_group": "P-1", "property": "magnetic ground state among collinear orders", "method": {"name": "r²SCAN+rVV10", "program": "dft", "known_error": "On insulators without a U in our tests, it told rightly whether a magnet has a net moment or is an antiferromagnet in 124 of 135, missed measured ordered moments by 0.4 μB on average, and gave an order to 9 of 22 that really have none. Its competing phases and elements may have used any of our builds. Put on one zero, their energies agreed within 0.13 meV per atom in nine of ten, but about one magnetic run in fifty ended in another state."}, "notes": ["The moments are spins alone, and a site's is that within a sphere whose radius is about 0.4 of its atom's shortest bond.", "A label such as Cl3 counts that element's sites, in the structure's order.", "DFT overbinds the Cl₃⁻ ion. In our test of the free ion, Cl⁻ and Cl₂ bind by 1.07 eV in CCSD(T), but by 1.50 in r²SCAN and 1.29 in HSE06. So a crystal that holds it can seem more stable than it is, by about that difference for each ion. In our tests on three salts of Br₃⁻ and I₃⁻, which are measured from the solid halogens, r²SCAN and HSE06 differed by under 0.1 eV, against 0.6 to 0.7 for those of F₃⁻.", "Without a U, the gap in r²SCAN+rVV10 of a compound with moments on an open d shell can be several times too narrow."], "caution": "Some of these results are doubtful; see the notes after them.", "values": {"magnetic_order": "antiferromagnetic", "kind_of_order_is_decided_in_this_method": true, "net_moment_μB_per_formula_unit": 0.0, "site_moments_μB": {"Pd": [0.52, -0.52], "Cl3": [0.15, -0.15]}, "list_of_orders": [{"order": "the ground state's order (spins opposed in none of the Pd–Pd pairs at 3.67 Å, all at 5.71 Å and none at 7.34 Å)", "energy_meV_per_magnetic_atom": -6.3}, {"order": "spins opposed in half of the Pd–Pd pairs at 3.67 Å, half at 5.71 Å and all at 7.34 Å", "energy_meV_per_magnetic_atom": -6.3}, {"order": "spins opposed in none of the Pd–Pd pairs at 3.67 Å, all at 5.71 Å and half at 7.34 Å", "energy_meV_per_magnetic_atom": -6.2}, {"order": "spins opposed in half of the Pd–Pd pairs at 3.67 Å, all at 5.71 Å and all at 7.34 Å", "energy_meV_per_magnetic_atom": -3.0}, {"order": "spins opposed in all of the Pd–Pd pairs at 3.67 Å, all at 5.71 Å and none at 7.34 Å", "energy_meV_per_magnetic_atom": -0.4}, {"order": "parallel spins", "energy_meV_per_magnetic_atom": 0}]}, "structure": {"cell": {"a": 3.675, "b": 5.734, "c": 7.352, "alpha": 105.53, "beta": 93.33, "gamma": 103.83}, "sites": [["Pd", "1a", 0, 0, 0], ["Cl", "1b", 0, 0, 0.5], ["Cl", "2i", 0.1414, 0.2629, 0.3143], ["Cl", "2i", 0.3692, 0.7512, 0.0736]], "relaxed_in": "r²SCAN+rVV10", "starting_structure": "a calculated one from the Alexandria database"}, "ground_state": {"method": "r²SCAN+rVV10", "program": "dft", "energy_above_hull_meV_per_atom": 50}, "notes_on_the_results": {"notes": ["By their coarse meshes of k-points, the list's energies can be several meV off.", "Spins are parallel out to 3.67 Å, and opposed in all of the Pd–Pd pairs at 5.73 Å and in all at 6.03 Å. The spins form alternating (010) layers, 5.3 Å apart.", "This is the lowest state found from 15 collinear starts. The list's distances and energies, per Pd, are from rougher runs with fewer k-points, on the structure relaxed from parallel spins. With the two compared states relaxed and with the full k-points, this state lies 7.6 meV per Pd below parallel spins. The list leaves out further states, from −0.5 up."]}}